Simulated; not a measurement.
{"formula": "MnZn2H5", "space_group": "Imm2", "property": "Bader charges", "method": {"name": "r²SCAN, with Bader's analysis of the density", "program": "our DFT code", "known_error": "In our tests on over 100 crystals, our DFT code's and VASP's mean charges of an element differed by 0.01 e in the median, and by about 0.3 e at most, in perchlorates, where our DFT code's match a calculation with all the electrons."}, "notes": ["Sites are numbered by element in the order of the structure's list, and are given only where an element's atoms differ by 0.05 e or more.", "A Bader charge is not an oxidation state: in a salt it's usually smaller, and in an alloy it also counts how the atoms share the space.", "Our own script averages the atoms' charges, and gives any maximum of the density on a bond between two like atoms of a non-metal or metalloid to those atoms."], "values": {"mean_charges_e": {"Mn": 0.49, "Zn": 0.73, "H": -0.39}, "charges_of_unlike_sites_e": {"H1": -0.38, "H2": -0.41, "H3": -0.34, "H4": -0.42}, "mean_basin_volumes_Å3": {"Mn": 9.7, "Zn": 12.2, "H": 5.9}}, "structure": {"cell": {"a": 3.193, "b": 6.461, "c": 6.147}, "sites": [["Mn", "2a", 0, 0, 0], ["Zn", "4d", 0, 0.2821, 0.2857], ["H", "2a", 0, 0, 0.2684], ["H", "2a", 0, 0, 0.7358], ["H", "2b", 0, 0.5, 0.5861], ["H", "4d", 0, 0.254, 0.9865]], "relaxed_in": "r²SCAN", "starting_structure": "a calculated one from the Alexandria database"}, "ground_state": {"method": "r²SCAN", "program": "our DFT code", "energy_above_hull_meV_per_atom": 52, "magnetic_order": "none"}, "notes_on_the_results": {"notes": ["The remaining notes are on the crystal's structure and ground state.", "At its size, the gap in r²SCAN is typically 20 to 40% too narrow, by our tests, and can be under half the real one."]}, "run_times": {"this_property": ["Our DFT code, r²SCAN single point with Bader charges (8 atoms, 576 k-points): 26 s on 4 vCPUs (Intel Xeon)."]}}